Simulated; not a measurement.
{"formula": "C4H4Br2CuN8O6", "space_group": "P2_1/c", "property": "orbital make-up of the electronic states", "method": {"name": "r²SCAN+rVV10, with Löwdin's projections of the states", "program": "our DFT code", "known_error": "In our tests on 61 crystals, our DFT code and VASP agreed within 0.05 eV on a centre and 1 point on a share nine times in ten, but another choice of orbitals often changes a share by 10 to 60% of itself, and typically moves a centre by 0.1 eV, or by 0.3 for an early metal's d and 0.7 for a metal's p."}, "notes": ["Our DFT code projects the states on free atoms' orbitals, made orthogonal by Löwdin's method, and our own script averages over energy, so counts and shares are approximate.", "A shell's centre is the mean energy of the middle 80% of its filled states, over all its element's atoms, and its marks are the means around their 10% and 90% points. Its count includes its share of the bonds, so a formally empty shell has one too.", "Energies are from the valence-band top, and states are counted down to −12 eV. A shell may have gaps between its marks, so its centre is a mean and needn't be a level. Weight in a distant band can pull a mark far out, and the centre too.", "The shares of the highest filled and the lowest empty state are means over any states that are degenerate with them. Those within 0.3 eV can differ, since a flatter band nearby can outweigh that state.", "The rest of the states lies in shells that aren't named, such as most elements' outer s, or in no orbital, as between the atoms. Most metals' empty p shells aren't projected on, so their neighbours' counts and shares take in part of that weight.", "These states are calculated without spin–orbit coupling, which would split Br 4p.", "The remaining notes are on the crystal's structure and ground state.", "Without a U, the gap in r²SCAN+rVV10 of a compound with moments on an open d shell can be several times too narrow.", "r²SCAN+rVV10 can choose the wrong magnetic order, or give one to a crystal that really has none."], "caution": "Some of these results are doubtful; see the notes after them.", "structure": {"cell": {"a": 9.355, "b": 6.646, "c": 9.238, "beta": 94.25}, "sites": [["Cu", "2a", 0, 0, 0], ["C", "4e", 0.228, 0.2041, 0.4596], ["C", "4e", 0.4032, 0.1839, 0.1096], ["O", "4e", 0.0254, 0.5304, 0.288], ["O", "4e", 0.1169, 0.6947, 0.0597], ["O", "4e", 0.3049, 0.5455, 0.2583], ["N", "4e", 0.1834, 0.1405, 0.0293], ["N", "4e", 0.293, 0.0686, 0.1234], ["N", "4e", 0.3674, 0.1718, 0.5062], ["N", "4e", 0.4413, 0.0073, 0.4641], ["H", "4e", 0.1674, 0.1163, 0.3783], ["H", "4e", 0.5082, 0.1688, 0.1662], ["Br", "4e", 0.1595, 0.6836, 0.2365]], "relaxed_in": "r²SCAN+rVV10", "starting_structure": "a measured one from the Crystallography Open Database"}, "values": {"filled_shells": {"Cu 3d": {"electrons_per_atom": 9.2, "centre_eV": -2.19, "lower_mark_eV": -4.6, "upper_mark_eV": -0.5}, "C 2p": {"electrons_per_atom": 2.4, "centre_eV": -6.19, "lower_mark_eV": -10.9, "upper_mark_eV": -1.9}, "O 2p": {"electrons_per_atom": 4.7, "centre_eV": -3.15, "lower_mark_eV": -7.1, "upper_mark_eV": -1.3}, "N 2p": {"electrons_per_atom": 3.0, "centre_eV": -5.42, "lower_mark_eV": -10.3, "upper_mark_eV": -1.9}, "H 1s": {"electrons_per_atom": 0.7, "centre_eV": -7.75, "lower_mark_eV": -10.9, "upper_mark_eV": -5.7}, "Br 4p": {"electrons_per_atom": 2.4, "centre_eV": -6.81, "lower_mark_eV": -7.8, "upper_mark_eV": -3.6}}, "shares_within_0.3_eV_of_the_valence_band_top_percent": {"Cu 3d": 61, "O 2p": 32, "N 2p": 2, "the rest": 5}, "shares_within_0.3_eV_of_the_conduction_band_bottom_percent": {"N 2p": 54, "Cu 3d": 20, "C 2p": 15, "O 2p": 6, "Br 4p": 1, "the rest": 5}, "shares_of_the_highest_filled_state_percent": {"Cu 3d": 61, "O 2p": 31, "N 2p": 2, "the rest": 5}, "shares_of_the_lowest_empty_state_percent": {"Cu 3d": 60, "O 2p": 19, "N 2p": 9, "Br 4p": 2, "C 2p": 1, "the rest": 10}, "other_spins_edge_below_the_valence_band_top_eV": 0.3, "other_spins_edge_above_the_conduction_band_bottom_eV": 0.09, "top_and_bottom_have_opposite_spins": false}, "ground_state": {"method": "r²SCAN+rVV10", "program": "our DFT code", "energy_above_hull_meV_per_atom": 840, "magnetic_order": "ferromagnetic", "kind_of_order_is_decided_in_this_method": false}, "notes_on_the_results": {"notes": ["What a shell has below the lowest energy that is counted, as in the 2s bands of N, O and F, is left out, so its count can be short. That limit may run through a band here, so the marks and centres of C 2p, N 2p and H 1s may depend on it.", "The remaining notes are on the crystal's structure and ground state.", "The magnetic order is undecided, since the lowest states are too close to rank with confidence."]}, "run_times": {"this_property": ["Our DFT code, r²SCAN+rVV10 single point with density of states (50 atoms, 36 k-points, 324-point k-mesh for the density of states, spin-polarised): 3.0 min on 16 vCPUs (AMD EPYC)."]}}